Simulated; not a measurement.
{"formula": "Ce2Ti2O5S2", "space_group": "I4/mmm", "property": "magnetic ground state among collinear orders", "method": {"name": "r²SCAN", "program": "dft", "known_error": "On compounds of Ce, Yb and the actinides in our tests, it told rightly whether a magnet has a net moment or is an antiferromagnet in 29 of 41, and gave moments to 30 of 43 that have no magnetic order."}, "notes": ["The moments are spins alone, and a site's is that within a sphere whose radius is about 0.4 of its atom's shortest bond.", "The polarisation is averaged over about 0.1 eV.", "r²SCAN leaves the 4f electron of trivalent Ce at the Fermi level, which can make an insulator a metal. A partly filled 4f shell has several states in r²SCAN, and a calculation can end in one that is up to 0.1 eV per atom above the lowest.", "Without a U, r²SCAN can turn an insulating oxide or halide with moments into a metal.", "r²SCAN can give a metal moments that are too large, or that the real one lacks, and can choose the wrong order.", "The moment on Ce is the spin alone, without the orbital moment, which opposes the spin and is usually larger."], "caution": "Some of these results are doubtful; see the notes after them.", "values": {"magnetic_order": "ferromagnetic", "kind_of_order_is_decided_in_this_method": true, "net_moment_μB_per_formula_unit": 1.85, "magnetisation_T": 0.12, "site_moments_μB": {"Ce": 0.83, "Ti": 0.04}, "spin_polarisation_at_fermi_level_percent": 78, "list_of_orders_from_another_structure_or_filling": [{"order": "parallel spins", "energy_meV_per_magnetic_atom": 0}, {"order": "spins opposed in half of the Ce–Ce pairs at 3.86 Å, half at 4.83 Å, all at 5.46 Å and all at 7.67 Å", "energy_meV_per_magnetic_atom": 9.1}, {"order": "spins opposed in half of the Ce–Ce pairs at 3.86 Å, half at 4.83 Å, all at 5.46 Å and none at 7.67 Å", "energy_meV_per_magnetic_atom": 9.1}, {"order": "spins opposed in all of the Ce–Ce pairs at 3.86 Å, half at 4.83 Å, none at 5.46 Å and all at 7.67 Å", "energy_meV_per_magnetic_atom": 13.9}]}, "structure": {"cell": {"a": 3.861, "c": 23.313}, "sites": [["Ce", "4e", 0, 0, 0.3355], ["Ti", "4e", 0, 0, 0.077], ["O", "2a", 0, 0, 0], ["O", "8g", 0, 0.5, 0.0966], ["S", "4e", 0, 0, 0.2034]], "relaxed_in": "r²SCAN", "starting_structure": "a calculated one, made by putting other elements into a structure from the Materials Project or the Crystallography Open Database and relaxing it with the learned potential PET-OMat"}, "ground_state": {"method": "r²SCAN", "program": "dft", "energy_above_hull_meV_per_atom": 0}, "notes_on_the_results": {"notes": ["By their coarse meshes of k-points, the list's energies can be several meV off.", "The runs in the list of orders had another structure, spin state or filling of the orbitals than the ground state, so their energies don't measure the coupling of its spins.", "The pairs that S bridges at over 140° are Ce–S–Ce at 5.46 Å (143°).", "This is the lowest state found from 23 collinear starts. The list's distances and energies, per Ce, are from rougher runs with fewer k-points, on one structure close to the final one. With the two compared states relaxed and with the full k-points, the best other state lies 8.2 meV per Ce higher. The list leaves out further states, from +15.1 up.", "Parallel spins gain 166 meV per Ce on leaving the crystal's symmetry, under which the electrons share a degenerate level's orbitals equally. That comes from filling some of those orbitals rather than others, together with the distortion, and mostly from the filling if the atoms hardly move.", "Spin–orbit coupling, which the search of orders leaves out, splits an f shell's levels by itself, so the real crystal may gain nothing by distorting.", "It isn't a half-metal: the minority spin has a gap of 1.58 eV, but the Fermi level lies 0.20 eV above it."]}}